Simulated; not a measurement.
{"formula": "BiOBr", "space_group": "P4/nmm", "property": "orbital make-up of the electronic states", "method": {"name": "r²SCAN+rVV10, with Löwdin's projections of the states", "program": "our DFT code", "known_error": "In our tests on 61 crystals, our DFT code and VASP agreed within 0.05 eV on a centre and 1 point on a share nine times in ten, but another choice of orbitals often changes a share by 10 to 60% of itself, and typically moves a centre by 0.1 eV, or by 0.3 for an early metal's d and 0.7 for a metal's p."}, "notes": ["Our DFT code projects the states on free atoms' orbitals, made orthogonal by Löwdin's method, and our own script averages over energy, so counts and shares are approximate.", "A shell's centre is the mean energy of the middle 80% of its filled states, over all its element's atoms, and its marks are the means around their 10% and 90% points. Its count includes its share of the bonds, so a formally empty shell has one too.", "What a shell has below the lowest energy that is counted, as in the 2s bands of N, O and F, is left out, so its count can be short.", "Energies are from the valence-band top, and states are counted down to −12 eV, or −17 for Bi 6s. A shell may have gaps between its marks, so its centre is a mean and needn't be a level. Weight in a distant band can pull a mark far out, and the centre too.", "The shares of the highest filled and the lowest empty state are means over any states that are degenerate with them. Those within 0.3 eV can differ, since a flatter band nearby can outweigh that state.", "The rest of the states lies in shells that aren't named, such as most elements' outer s, or in no orbital, as between the atoms.", "These states are calculated without spin–orbit coupling, which would split Bi 6p and Br 4p.", "The remaining notes are on the crystal's structure and ground state.", "Without spin–orbit coupling, a wide gap in r²SCAN+rVV10 of an oxide of Bi is typically within about 10% of the measured edge of absorption.", "With spin–orbit coupling a gap in r²SCAN+rVV10 is usually too narrow, so it needn't be nearer the real one than the gap without."], "values": {"filled_shells": {"Bi 6s": {"electrons_per_atom": 1.8, "centre_eV": -8.53, "lower_mark_eV": -10.1, "upper_mark_eV": -1.1}, "Bi 6p": {"electrons_per_atom": 1.4, "centre_eV": -3.48, "lower_mark_eV": -5.0, "upper_mark_eV": -1.6}, "O 2p": {"electrons_per_atom": 5.0, "centre_eV": -2.86, "lower_mark_eV": -6.2, "upper_mark_eV": -0.9}, "Br 4p": {"electrons_per_atom": 5.4, "centre_eV": -1.28, "lower_mark_eV": -3.3, "upper_mark_eV": -0.4}}, "shares_within_0.3_eV_of_the_valence_band_top_percent": {"Br 4p": 67, "O 2p": 19, "Bi 6s": 12, "Bi 6p": 1, "the rest": 1}, "shares_within_0.3_eV_of_the_conduction_band_bottom_percent": {"Bi 6p": 78, "Br 4p": 2, "O 2p": 2, "the rest": 19}, "shares_of_the_highest_filled_state_percent": {"Br 4p": 57, "O 2p": 25, "Bi 6s": 16, "the rest": 1}, "shares_of_the_lowest_empty_state_percent": {"Bi 6p": 80, "Br 4p": 1, "the rest": 19}}, "structure": {"origin_choice": 2, "cell": {"a": 3.919, "c": 8.161}, "sites": [["Bi", "2c", 0.25, 0.25, 0.1525], ["O", "2a", 0.75, 0.25, 0], ["Br", "2c", 0.25, 0.25, 0.6576]], "relaxed_in": "r²SCAN+rVV10", "starting_structure": "a measured one from the Crystallography Open Database"}, "ground_state": {"method": "r²SCAN+rVV10", "program": "our DFT code", "energy_above_hull_meV_per_atom": 0, "magnetic_order": "none"}, "run_times": {"this_property": ["Our DFT code, r²SCAN+rVV10 single point with density of states (6 atoms, 147 k-points, 1,372-point k-mesh for the density of states): 7 s on 16 vCPUs (AMD EPYC)."]}}